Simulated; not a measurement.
{"formula": "Fr2BaAm2O7", "space_group": "I4/mmm", "property": "magnetic ordering temperature, exchange couplings and magnons", "method": {"name": "r²SCAN linear response, with a classical Monte Carlo", "program": "The DFT code and UppASD 6.0.2", "known_error": "Our tests had too few crystals with such spins to give its error."}, "notes": ["The spins are turned slightly, with all the electrons free to relax, and the energy is mapped on E = −Σ J e·e over pairs of unit vectors, so a positive J favours parallel spins.", "The response is on a k-mesh of 60 points, with 252 empty bands and a smearing of 0.05 eV.", "The Curie–Weiss temperature is much rougher than an ordering temperature, and can have the wrong sign where couplings compete.", "With the same couplings, quantum spins S would have mean-field and Curie–Weiss temperatures (S + 1)/S times as large as these classical ones.", "An element's sites are numbered as they come in the structure.", "The remaining notes are on the crystal's structure and ground state.", "Nearly all the compounds of Am and Fr from which the hull is built are copies of like elements' compounds, so a missing competing phase is likelier than usual.", "A partly filled 5f shell has several states in r²SCAN, and a calculation can end in one that is up to 0.1 eV per atom above the lowest, with another gap and another ranking of the magnetic orders. In our tests against measurement, r²SCAN bound trivalent americium too weakly, by about 0.8 eV for each Am atom, and tetravalent by 0.4. So it can make americium divalent where it really isn't.", "The ground state's moments on americium are the spins alone, without the orbital moments that spin–orbit coupling brings. In trivalent americium, the usual kind, the orbital moment cancels the spin, so americium may really have no moment.", "r²SCAN puts the filled 5f levels of americium too high and the empty ones too low, so the real gap may be much wider than r²SCAN's, as it was by 1.5 to 2 eV in our tests of three dioxides.", "With spin–orbit coupling a gap in r²SCAN is usually too narrow, so it needn't be nearer the real one than the gap without.", "r²SCAN can choose the wrong magnetic order, or give one to a crystal that really has none."], "caution": "Some of these results are doubtful; see the notes after them.", "values": {"neel_temperature_K": null}, "structure": {"cell": {"a": 4.365, "c": 24.132}, "sites": [["Fr", "4e", 0, 0, 0.1906], ["Ba", "2a", 0, 0, 0], ["Am", "4e", 0, 0, 0.4116], ["O", "2b", 0, 0, 0.5], ["O", "4e", 0, 0, 0.3303], ["O", "8g", 0, 0.5, 0.0817]], "relaxed_in": "r²SCAN", "starting_structure": "a guess, made by putting other elements into another crystal's structure, with its cell estimated from like compounds, by learned potentials and a fit to DFT's volumes"}, "ground_state": {"method": "r²SCAN", "program": "dft", "energy_above_hull_meV_per_atom": 0, "magnetic_order": "antiferromagnetic"}, "notes_on_the_results": {"notes": ["Because of the f moments of Am, none of the figures below is given as a value.", "In this calculation it is an insulator. Its spins are Am 4.13 μB, with what they induce around them. The moment on O2 (0.16 μB) counts as induced, and not as a spin. Spin–orbit coupling is left out, and the functional describes the f moments of Am badly, so what follows may be far from the truth.", "The chief couplings in meV, each with the first atom's number of such neighbours and how their spins lie: Am–Am −34.2 (1 at 4.27 Å, opposed), −4.3 (4 at 4.37 Å, opposed), −0.6 (4 at 6.11 Å, parallel), +0.7 (4 at 6.17 Å, parallel), +0.05 (4 at 8.39 Å, half opposed).", "All of one atom's couplings add up to: Am +50.9 meV. In such a sum each counts as positive where it favours this order. The model fades them out between 7 and 14 Å, and each sum is of the faded ones, though the chief couplings are given whole. In the model, parallel spins lie 52 meV per spin above this order, with the structure held.", "In the model this order is stable against every small turn, so no spiral, canting or other order lies lower.", "In a classical Monte Carlo (UppASD) it orders at 51 K, against 197 K in mean field. In one direction its order has next to no stiffness, since its layers or chains are hardly coupled or since couplings cancel, and a lone layer or chain of such spins never quite orders. So the Monte Carlo's figure is only an estimate: the temperature at which the order spreads across the finite sample that was simulated, or across one of its layers. Whether and where the real crystal orders would depend on its anisotropy and on quantum fluctuations, which are left out. The Curie–Weiss temperature is −202 K for these classical spins.", "Magnons, by UppASD's linear spin-wave theory without anisotropy: their band is 21 meV wide, and long waves travel at 6.7 km/s in the fastest direction and 0.50 in the slowest."]}, "run_times": {"this_property": ["r²SCAN single point (24 atoms, 36 k-points, spin-polarised, light settings): 74 s on 4 vCPUs (Intel Xeon).", "r²SCAN single point with exchange couplings (24 atoms, 60 k-points, spin-polarised): 7.3 min on 16 vCPUs (AMD EPYC).", "UppASD, classical Heisenberg Monte Carlo temperature scan with the model's ground state and spin waves (4 spins and 226 couplings per cell, supercells of some thousands of spins): 31 s on 16 vCPUs (Intel Xeon).", "Together these used 2.2 vCPU-hours."]}}